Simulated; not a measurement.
{"formula": "Sc2Mg2CuAgAu2", "space_group": "P-4m2", "property": "Bader charges", "method": {"name": "r²SCAN, with Bader's analysis of the density", "program": "our DFT code", "known_error": "In our tests on over 100 crystals, our DFT code's and VASP's mean charges of an element differed by 0.01 e in the median, and by about 0.3 e at most, in perchlorates, where our DFT code's match a calculation with all the electrons."}, "notes": ["Sites are numbered by element in the order of the structure's list, and are given only where an element's atoms differ by 0.05 e or more.", "A Bader charge is not an oxidation state: in a salt it's usually smaller, and in an alloy it also counts how the atoms share the space.", "Our own script averages the atoms' charges, and gives any maximum of the density on a bond between two like atoms of a non-metal or metalloid to those atoms.", "Electrons between the atoms, as in an electride, count as an atom's unless the density has a maximum there.", "The values leave out spin–orbit coupling."], "structure": {"cell": {"a": 4.65, "c": 6.613}, "sites": [["Sc", "2g", 0, 0.5, 0.2407], ["Mg", "2g", 0, 0.5, 0.7545], ["Cu", "1a", 0, 0, 0], ["Ag", "1c", 0.5, 0.5, 0.5], ["Au", "1b", 0.5, 0.5, 0], ["Au", "1d", 0, 0, 0.5]], "relaxed_in": "r²SCAN", "starting_structure": "a calculated one from the Open Quantum Materials Database"}, "values": {"mean_charges_e": {"Sc": 1.6, "Mg": 1.57, "Cu": -1.09, "Ag": -1.12, "Au": -2.07}, "charges_of_unlike_sites_e": {"Au1": -2.15, "Au2": -1.99}, "mean_basin_volumes_Å3": {"Sc": 11.1, "Mg": 6.0, "Cu": 21.8, "Ag": 24.9, "Au": 31.1}}, "ground_state": {"method": "r²SCAN", "program": "our DFT code", "energy_above_hull_meV_per_atom": 16, "magnetic_order": "none"}, "run_times": {"this_property": ["Our DFT code, r²SCAN single point with Bader charges (8 atoms, 640 k-points): 41 s on 4 vCPUs (AMD EPYC)."]}}